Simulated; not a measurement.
{"formula": "YSc3O6", "space_group": "Ia-3", "property": "point defect", "of": {"defect": "Mg on Y's site"}, "method": {"name": "r²SCAN supercell at one k-point, searched from several starting structures in PBEsol, corrected for its size, and set against HSE06's band edges, with the energies of the states that are stable or nearly so from a larger supercell of 160 atoms", "program": "VASP 6.6.1, with our DFT code for the band edges and the permittivity, and pydefect 0.10.1 for the correction", "known_error": "Twenty-four acceptors' levels were 0.26 eV from measured ones on average, and mostly too deep, and localised holes were up to 0.8 eV too deep; formation energies were 0.5 eV off for Schottky and Frenkel pairs, nearly all in halides, and a like calculation of neutral oxygen vacancies was 0.8 eV off; those tests had no larger supercell, with which 21 acceptors' error fell from 0.22 to 0.16 eV."}, "notes": ["This Mg has no valence electron left to give once the defect's charge is −1, so at +1 the further holes are on the host's atoms. Only the nearest neighbours are listed, so longer bonds may be left out. HSE06 often makes so wide a gap too narrow, by a few tenths of an eV or, in the widest, by over 2 eV, so levels may lie further from one edge or both than is given, and one just inside the true gap may be missed. The edges' error also passes into the formation energies of charged states, and of those with a shallow or localised carrier.", "The remaining notes are on the crystal's structure and ground state.", "The gap in r²SCAN is typically 20 to 30% too narrow, by our tests."], "caution": "Some of these results are doubtful; see the notes after them.", "structure": {"cell": {"a": 10.032}, "sites": [["Y", "8a", 0, 0, 0], ["Sc", "24d", 0.2804, 0, 0.25], ["O", "48e", 0.1022, 0.1484, 0.6318]], "relaxed_in": "r²SCAN", "starting_structure": "an ordered model of a disordered alloy, made by putting other elements into a structure from the Materials Project or the Crystallography Open Database and relaxing it with the learned potential PET-OMat"}, "values": {"host_band_gap_eV": 5.41, "stable_charges": [1, 0, -1], "transition_levels": [{"charges": "+1/0", "above_valence_band_eV": null, "below_conduction_band_eV": null}, {"charges": "0/-1", "above_valence_band_eV": 0.92, "below_conduction_band_eV": 4.49, "kind": "hole localised at the defect"}], "formation_energy_with_fermi_level_at_valence_band_top_eV": {"+1": 1.4, "0": 1.61, "-1": 2.52}, "formation_energy_with_fermi_level_in_mid_gap_eV": -0.18, "growth_for_these_energies": {"favours_the_defect": "most", "chemical_potentials_from_elements_at_0_K_eV": {"Mg": -4.85, "Y": -8.04}, "in_equilibrium_with": ["the phases into which the crystal would decompose, in its place", "O₂ gas at 1000 K and 1 bar", "solid Sc₂O₃ from the Materials Project", "solid Y₃ScO₆ (structure by analogy)", "solid MgO from the Materials Project"]}, "unpaired_electrons": {"+1": 0, "0": 1, "-1": 0}, "capture_of_a_carrier": {"charge_before": 0, "captures": "electron", "zero_phonon_line_eV": 4.49, "relaxation_energy_eV": 1.2, "mean_phonon_energy_meV": 55, "huang_rhys_factor": 21.7, "classical_barrier_to_nonradiative_capture_eV": 2.26, "emission_peak_if_radiative_eV": 3.29, "emission_width_at_300_K_eV": 0.68}}, "ground_state": {"method": "r²SCAN", "program": "our DFT code", "energy_above_hull_meV_per_atom": 33, "magnetic_order": "none"}, "notes_on_the_results": {"notes": ["Charges from +3 to −1 were calculated, in a supercell of 80 atoms whose images lie 10.0 Å apart. There, at one mean-value k-point, away from Γ, VASP relaxed 18 defect structures with PBEsol, and then, with r²SCAN, the best at each charge that the defect held. A relaxation stops, often at its first step in the second functional, once it is predicted to gain under 4 meV more in the first or 8 meV in the second, and that gain is counted. One that runs out of steps may have up to 50 meV left. The size correction (after Kumagai and Oba) uses a static permittivity of 17.1.", "Aligned by the mean electrostatic potential, HSE06's valence-band top lies 0.69 eV below r²SCAN's, and its conduction-band bottom 0.54 eV above r²SCAN's, whose gap is 4.19 eV with the supercell's settings. Unless it is said below, a deep level stays put while those edges move, so its depth changes by that edge's shift.", "With r²SCAN, VASP also relaxed the states that are stable or nearly so in a larger supercell, of 160 atoms whose images lie 14.2 Å apart, and corrected them likewise. That changed their energies by +0.01 eV at +1, 0.00 eV at 0 with the hole trapped and +0.03 eV at −1. The results include those changes, while the structures, the relaxation that follows a capture and any other state's energy are the first cell's. Counting from the valence-band top, the first cell alone gave (+1/0) unsettled at 0.23 eV; (0/−1) at 0.88 eV.", "The level (+1/0) isn't settled, since if the localised hole comes out too deep, it comes out too near the valence band. The crossing (+1/−1) doesn't depend on that, and lies 0.57 eV above the valence-band top. At the level (0/−1) the hole is localised on a single O (one with 1 Mg and 3 Sc neighbours). Its energy is taken from the orbital that it empties, in the distorted cell with that orbital filled, since r²SCAN would spread it out, and moves with the valence-band top from r²SCAN to HSE06.", "At a charge of −1, it has 6 O at 2.14 Å, where Y had 6 O at 2.24 Å. At a charge of +1, it has 6 O at 1.99 to 2.20 Å, where Y had 6 O at 2.24 Å, and lies 0.3 Å off the site, and one O atom has moved 0.8 Å towards the defect's site, and two O have formed a bond of 1.55 Å. At a charge of 0 the defect has the localised hole. 67% of its orbital is on one O, with 8% on another O nearby. The first O's 3 bonds to Sc, of 2.06 to 2.19 Å, lengthen by between 0.06 and 0.31 Å, and its bond to Mg, of 2.14 Å, lengthens by 0.11 Å. The O moves 0.19 Å relative to those neighbours.", "These energies put the crystal 33 meV per atom above its competing phases of other formulas, so it is taken as level with them, which narrows the chemical potentials' range or fixes them.", "At a charge of 0 the defect can capture an electron from the conduction-band bottom, which frees 4.49 eV. The atoms then move, by 2.0 amu^½ Å in mass-weighted distance, and give 1.20 eV to phonons, so the emission peaks at 3.29 eV. Of that relaxation, 0.34 eV is the correction for the cell's size, mostly for the ions' polarisation beyond it. The motion and its forces are only those within the cell. By the forces that set off that motion, the phonons' mean energy is 55 meV, and so the Huang–Rhys factor is 22. That makes the band 0.61 eV wide at half its height in the cold, and 0.68 eV at 300 K. The two states' parabolas cross 2.3 eV up, which is the classical barrier to capture without light. Any error in HSE06's gap passes into these energies. Stiff modes rule the phonons' mean energy, so the Huang–Rhys factor is a lower bound. In our tests in GaN, this method's emission peaks were 0.15 to 0.9 eV too low.", "By this method a hole also traps itself in the perfect crystal, by 0.48 eV, so no more than the rest of its depth binds it to the defect.", "These numbers aren't settled, and are only for information. Counted from the valence-band top, the runs put the level (+1/0) at 0.21 eV.", "O₂ is taken as no richer than at 1000 K and 1 bar, and all else is at 0 K. With the Fermi level less than 2.89 eV below the conduction-band bottom its energy is below zero, so it would form until it had pushed the Fermi level back."]}, "run_times": {"this_property": ["Our DFT code, r²SCAN single point (40 atoms, 3×3×3 k-mesh): 6 s on 16 vCPUs (AMD EPYC).", "Our DFT code, HSE06 single point with band energies (40 atoms, 3×3×3 k-mesh, bands at 4 k-points): 2.9 min on 16 vCPUs (AMD EPYC).", "Our DFT code, r²SCAN single point with band energies (40 atoms, 32 k-points, bands at 4 k-points): 40 s on 4 vCPUs (Intel Xeon Platinum 8259CL).", "Our DFT code, r²SCAN DFPT Γ-point phonons, permittivity and Born charges with their ground state (40 atoms, 3×3×3 k-mesh, further k-points of its own for the field's response): 1.7 min on 16 vCPUs (AMD EPYC).", "pydefect, finite-size charge corrections, 27 runs: 2 to 4 s each on 4 vCPUs (AMD EPYC), summing to 77 s.", "Its runs, timed or not, include those on the perfect crystal, and any on an element, but not those behind its hull of competing phases."]}}